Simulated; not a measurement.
{"formula": "CH6N2OS", "space_group": "P2_1/c", "property": "effective masses", "method": {"name": "r²SCAN+rVV10 without spin–orbit coupling or phonons, as the bare bands' conductivity masses, averaged over each edge's carriers at 300 K", "program": "The DFT code and BoltzTraP2 26.3.1"}, "notes": ["A carrier's mass is the harmonic mean over directions.", "The distance to the next band is the least at one k-point, among the states within 0.1 eV of the edge.", "Coordinates of k are in the reciprocal axes of the conventional cell.", "The remaining notes are on the crystal's structure and ground state.", "In a crystal of molecules, the gap in r²SCAN+rVV10 was typically 35 to 45% narrower than by G₀W₀ in our tests."], "caution": "Some of these results are doubtful; see the notes after them.", "values": {"electron_mass_mₑ": 2.4, "electron_masses_by_direction_mₑ": {"at 19° from [10−1]": 1.9, "at 3° from [101]": 2.1, "along b": 3.5}, "electron_density_of_states_mass_mₑ": 2.8, "effective_density_of_conduction_states_at_300_K_per_cm3": 1.2e+20, "conduction_bottom_at": "Γ", "distance_to_the_next_conduction_band_eV": 0.12, "hole_mass_mₑ": 22, "hole_masses_by_direction_mₑ": {"at 14° from [101]": 22, "along b": 22, "at 2° from [10−1]": 24}, "hole_density_of_states_mass_mₑ": 26, "effective_density_of_valence_states_at_300_K_per_cm3": 3.3e+21, "valence_top_at": "zone-boundary point k = (0.5, 0, −0.5)", "distance_to_the_next_valence_band_eV": 0.0}, "structure": {"cell": {"a": 5.945, "b": 8.855, "c": 7.856, "beta": 99.08}, "sites": [["C", "4e", 0.0514, 0.0952, 0.2146], ["H", "4e", 0.0552, 0.7177, 0.5024], ["H", "4e", 0.181, 0.5356, 0.1333], ["H", "4e", 0.233, 0.1645, 0.0298], ["H", "4e", 0.2912, 0.6305, 0.3256], ["H", "4e", 0.4382, 0.6141, 0.6369], ["H", "4e", 0.478, 0.2251, 0.4084], ["O", "4e", 0.4792, 0.6753, 0.5424], ["N", "4e", 0.0795, 0.1682, 0.0717], ["N", "4e", 0.1554, 0.5923, 0.2409], ["S", "4e", 0.2779, 0.0093, 0.3409]], "relaxed_in": "r²SCAN+rVV10", "starting_structure": "a calculated one from the Materials Project"}, "ground_state": {"method": "r²SCAN+rVV10", "program": "dft", "energy_above_hull_meV_per_atom": 33, "magnetic_order": "none"}, "notes_on_the_results": {"notes": ["Two bands meet at the valence top, to within 5 meV.", "HSE06 puts the valence top at zone-boundary point k = (0.5, 0, 0), so the holes' masses may differ from these."], "on_the_method": {"known_error": "We have no test on crystals of molecules or on bands as narrow as its holes', whose masses depend strongly on the functional, and whose real carriers often hop as small polarons."}}, "run_times": {"this_property": ["r²SCAN+rVV10 single point with band energies, 7 runs (44 atoms, 24 k-points): from 6 s (bands at 1 k-point) to 27 s (bands at 320 k-points) on 16 vCPUs (AMD EPYC), summing to 2.0 min.", "BoltzTraP2, band interpolation and Boltzmann transport (44 atoms, 12 bands, 640 irreducible k-points): 27 s on 4 vCPUs (AMD EPYC).", "Together these used 34 vCPU-minutes."]}}